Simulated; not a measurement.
{"formula": "ZnBeGe2N4", "space_group": "I-4", "property": "point defect", "of": {"defect": "N vacancy"}, "method": {"name": "HSE06 supercell at one k-point, with the atoms held where r²SCAN left them after a search in PBEsol, and corrected for its size", "program": "VASP 6.6.1, with our DFT code for the band gap and the permittivities, and pydefect 0.10.1 for the correction", "known_error": "Seven anion vacancies' levels were 0.5 eV from measured ones on average."}, "notes": ["Charges from +3 to −1 were calculated, in a supercell of 80 atoms whose images lie 9.7 Å apart. There, at one mean-value k-point, away from Γ, VASP relaxed twelve defect structures with PBEsol, and then, with r²SCAN, the best at each charge that the defect held. A relaxation stops, often at its first step in the second functional, once it is predicted to gain under 4 meV more in the first or 8 meV in the second, and that gain is counted. One that runs out of steps may have up to 50 meV left. The size correction (after Kumagai and Oba) uses a static permittivity of 9.7 to 9.8 by axis.", "The remaining notes are on the crystal's structure and ground state.", "The gap in r²SCAN is typically 20 to 30% too narrow, by our tests."], "caution": "Some of these results are doubtful; see the notes after them.", "structure": {"cell": {"a": 4.352, "c": 8.648}, "sites": [["Zn", "2a", 0, 0, 0], ["Be", "2c", 0, 0.5, 0.25], ["Ge", "2b", 0, 0, 0.5], ["Ge", "2d", 0, 0.5, 0.75], ["N", "8g", 0.2286, 0.2429, 0.3658]], "relaxed_in": "r²SCAN", "starting_structure": "a calculated one from the Open Quantum Materials Database"}, "values": {"host_band_gap_eV": 3.83, "stable_charges": [1, 0, -1], "transition_levels": [{"charges": "+1/0", "above_valence_band_eV": 2.58, "below_conduction_band_eV": 1.24}, {"charges": "0/-1", "above_valence_band_eV": 3.18, "below_conduction_band_eV": 0.64}]}, "ground_state": {"method": "r²SCAN", "program": "our DFT code", "energy_above_hull_meV_per_atom": 38, "magnetic_order": "none"}, "notes_on_the_results": {"notes": ["VASP then ran HSE06 on three of the defect's structures and on the perfect cell, with the atoms held. Those are the states that were stable in r²SCAN or might become so, and the hybrid hasn't tested any other charge. The valence-band top is the perfect cell's highest level, moved by r²SCAN's step from its k-point to the true top, and the gap of 3.8 eV is HSE06's by our DFT code.", "As the Fermi level rises through the gap, the defect's charge goes from +1 to 0, then −1. (+1/0) lies 2.58 eV above the valence-band top and 1.24 eV below the conduction-band bottom. (0/−1) lies 3.18 eV above the valence-band top and 0.64 eV below the conduction-band bottom.", "Counting from the valence-band top, the study from r²SCAN's energies, in the same gap, has (+1/0) at 2.55 eV; (0/−1) at 3.21 eV.", "At a charge of +1, its nearest Be (at first 1.80 Å away) moves about 0.4 Å outwards, its 2 nearest Ge (at first 1.87 Å away) move about 0.1 Å inwards, and its nearest Zn (at first 2.00 Å away) moves about 0.05 Å inwards. At a charge of 0, with one unpaired electron and 48% of the atoms' spin on two Ge, its nearest Be (at first 1.80 Å away) moves about 0.4 Å outwards, its 2 nearest Ge (at first 1.87 Å away) move about 0.05 Å inwards, and its nearest Zn (at first 2.00 Å away) moves about 0.2 Å inwards. At a charge of −1, its nearest Be (at first 1.80 Å away) moves about 0.3 Å outwards, its 2 nearest Ge (at first 1.87 Å away) move about 0.1 Å inwards, and its nearest Zn (at first 2.00 Å away) moves about 0.3 Å inwards.", "HSE06 often makes so wide a gap too narrow, by a few tenths of an eV or, in the widest, by over 2 eV, so levels may lie further from one edge or both than is given, and one just inside the true gap may be missed."]}, "run_times": {"this_property": ["Our DFT code, r²SCAN single point (8 atoms, 128 k-points): 4 s on 4 vCPUs (AMD EPYC 9R45).", "Our DFT code, HSE06 single point (8 atoms, 128 k-points): 15 s on 16 vCPUs (AMD EPYC).", "Our DFT code, r²SCAN single point with band energies (8 atoms, 245 k-points, bands at 4 k-points): 8 s on 4 vCPUs (AMD EPYC).", "Our DFT code, r²SCAN DFPT Γ-point phonons, permittivity and Born charges with their ground state (8 atoms, 6×6×6 k-mesh, further k-points of its own for the field's response): 18 s on 16 vCPUs (AMD EPYC).", "pydefect, finite-size charge corrections, 13 runs: 2 s each on 4 vCPUs (AMD EPYC), summing to 26 s.", "Its runs, timed or not, include those on the perfect crystal, and the semilocal search for the defect's structures."]}}